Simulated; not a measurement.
{"material": "amorphous Al₂Si₂O₇ on GaAs", "family": "amorphous oxides melted in DFT on cubic channels", "design": {"channel": "GaAs", "host": "Al", "guest": "Si", "share": 0.5, "nitrogen": 0}, "what": "one periodic stack of amorphous Al₂Si₂O₇ and GaAs(001), with two interfaces", "formula": "Al28Ga48As40O110Si28", "method": "A stack is periodic, with two abrupt interfaces on GaAs(001), and has no native oxide, interlayer, hydrogen or fixed charge. Both of the channel's faces end in Ga. The insulator has just enough extra anions to take the electrons of the faces' cut bonds. The insulator was first melted and quenched between the faces by the learned potential PET-MAD. It was melted again by Langevin dynamics in r²SCAN (420 eV, Γ point, steps of 3 fs, every mass set to 25 u), for 3.6 ps at 4500 K, and cooled over 8.1 ps. The channel was held as the potential had left it, and its outer three planes were freed below 1100 K. Then r²SCAN relaxed it for up to about eight steps at one k-point, with the channel's inner planes held, and lined up the two sides by the potentials at their atoms. The insulator's edges are medians over 6 cells of the glass alone, which PET-MAD quenched and r²SCAN relaxed. They are from PBE0 with 1/ε∞ of exact exchange, in one snapshot of PET-MAD's zero-point and 300 K vibrations. The channel's edges are HSE06's at r²SCAN's lattice, with the valence edge raised as spin–orbit coupling raises r²SCAN's. The code is our DFT code, but for the channel's lattice and spin–orbit shift and the glass's ε∞, which are VASP's.", "check_against_measurements": {"summary": "This method failed its check, on eight pairs whose measured values were already known, all by internal photoemission in one group. The insulator's conduction edge over the channel's valence edge was 0.46 eV off about its mean miss (root mean square), where 0.35 was asked. The same stacks gave about 0.6 without the DFT melt, and one value for every pair would give 0.22. The edge lay 0.4 eV too low on silicon, on average, with ZrO₂'s 0.9 eV too low, and 0.4 eV too high on Ge and GaAs. Barriers for holes weren't scored. The channel's gap, which the barrier for electrons subtracts, is unchecked, as are the density, the permittivity and the bonds.", "properties": {}}, "caveats": ["The channel's faces keep much of the shape that the potential gave them. In trials, about three quarters of silicon's bonds to the insulator outlasted the DFT melt, and a third of Ge's and GaAs's. A silica-rich glass may melt only in part, as half or more of a silica layer's bonds outlasted it too.", "A stack has a gap if r²SCAN gives it over 0.3 eV at its one k-point. The others are averaged in, and the mean is unsound if they are the majority.", "By our own rule, a cell is partly crystallised if its cations' strongest Bragg peak is over half a perfect crystal's. Glassy ones have 0.15 to 0.4 of it, and some lie between.", "The hybrid's gaps of these glasses can miss those of real films by about 2 eV either way. Silica's is 9.9 eV against a measured 8.9 (Afanas'ev and Stesmans, 2000)."], "against_photoemission": "This very pair wasn't compared. In the check's Al₂O₃ on GaAs, the insulator's conduction edge over the channel's valence edge is 0.31 eV above one group's measured value, and the barrier for holes is 0.88 eV above what follows from that group's gap of the insulator. In the check's AlLaO₃ on GaAs, without the DFT melt, the insulator's conduction edge over the channel's valence edge is 0.48 eV above one group's measured value, and the barrier for holes is 0.13 eV below what follows from that group's gap of the insulator. This design may miss by another amount.", "this_stack": {"electron_barrier_ev": 3.519, "hole_barrier_ev": 3.804, "r2scan_gap_at_one_k_point_ev": 1.74}, "mean_of_all_stacks": {"electron_barrier_ev": 3.251, "hole_barrier_ev": 4.072, "percent_with_a_gap": 100.0}, "partly_crystallised": false, "strongest_bragg_peak_of_the_cations": 0.217, "mean_atom_of_the_channel_faces": {"bonds_to_insulator_anions": 1.875, "bonds_to_insulator_cations": 0.188, "bonds_along_the_face": 0.0, "share_with_under_four_bonds": 0.188}, "largest_force_left_ev_angstrom": 0.355, "without_the_dft_melt": {"electron_barrier_ev": 4.154, "hole_barrier_ev": 3.17}, "share_of_face_bonds_that_outlasted_the_dft_melt": 0.5, "share_of_insulator_bonds_that_outlasted_it": 0.23, "oxygen_oxygen_bonds": 0, "structure_from_learned_potential": {"lattice_angstrom": [[11.336, 0.0, 0.0], [0.0, 11.336, 0.0], [0.0, 0.0, 32.896]], "sites_fractional": [["Ga", 0.9592, 0.967, 0.4375], ["Ga", 0.2858, 0.2876, 0.4199], ["Ga", 0.9965, 0.4973, 0.4281], ["Ga", 0.2777, 0.7665, 0.433], ["Ga", 0.4982, 0.9776, 0.4303], ["Ga", 0.7718, 0.3003, 0.4284], ["Ga", 0.4554, 0.5074, 0.4363], ["Ga", 0.7405, 0.7674, 0.4266], ["As", 0.1185, 0.3719, 0.3852], ["As", 0.3759, 0.1168, 0.3892], ["As", 0.1214, 0.8787, 0.3947], ["As", 0.3658, 0.6292, 0.384], ["As", 0.6127, 0.3941, 0.3921], ["As", 0.8698, 0.1273, 0.3925], ["As", 0.6248, 0.8832, 0.3808], ["As", 0.8712, 0.6293, 0.3876], ["Ga", 0.9961, 0.2426, 0.3443], ["Ga", 0.2438, 0.9997, 0.3462], ["Ga", 0.0028, 0.7518, 0.3463], ["Ga", 0.2461, 0.5, 0.3428], ["Ga", 0.5045, 0.2506, 0.3468], ["Ga", 0.7533, 0.0095, 0.3431], ["Ga", 0.4989, 0.7483, 0.3429], ["Ga", 0.7484, 0.501, 0.345], ["As", 0.125, 0.125, 0.3015], ["As", 0.375, 0.375, 0.3015], ["As", 0.125, 0.625, 0.3015], ["As", 0.375, 0.875, 0.3015], ["As", 0.625, 0.125, 0.3015], ["As", 0.875, 0.375, 0.3015], ["As", 0.625, 0.625, 0.3015], ["As", 0.875, 0.875, 0.3015], ["Ga", 0.0, 0.0, 0.2585], ["Ga", 0.25, 0.25, 0.2585], ["Ga", 0.0, 0.5, 0.2585], ["Ga", 0.25, 0.75, 0.2585], ["Ga", 0.5, 0.0, 0.2585], ["Ga", 0.75, 0.25, 0.2585], ["Ga", 0.5, 0.5, 0.2585], ["Ga", 0.75, 0.75, 0.2585], ["As", 0.125, 0.375, 0.2154], ["As", 0.375, 0.125, 0.2154], ["As", 0.125, 0.875, 0.2154], ["As", 0.375, 0.625, 0.2154], ["As", 0.625, 0.375, 0.2154], ["As", 0.875, 0.125, 0.2154], ["As", 0.625, 0.875, 0.2154], ["As", 0.875, 0.625, 0.2154], ["Ga", 0.0, 0.25, 0.1723], ["Ga", 0.25, 0.0, 0.1723], ["Ga", 0.0, 0.75, 0.1723], ["Ga", 0.25, 0.5, 0.1723], ["Ga", 0.5, 0.25, 0.1723], ["Ga", 0.75, 0.0, 0.1723], ["Ga", 0.5, 0.75, 0.1723], ["Ga", 0.75, 0.5, 0.1723], ["As", 0.125, 0.125, 0.1292], ["As", 0.375, 0.375, 0.1292], ["As", 0.125, 0.625, 0.1292], ["As", 0.375, 0.875, 0.1292], ["As", 0.625, 0.125, 0.1292], ["As", 0.875, 0.375, 0.1292], ["As", 0.625, 0.625, 0.1292], ["As", 0.875, 0.875, 0.1292], ["Ga", 0.0037, 0.9958, 0.0826], ["Ga", 0.255, 0.2426, 0.0887], ["Ga", 0.9972, 0.5032, 0.0904], ["Ga", 0.2567, 0.7496, 0.0836], ["Ga", 0.5002, 0.999, 0.0858], ["Ga", 0.7462, 0.2538, 0.0856], ["Ga", 0.5027, 0.5027, 0.0847], ["Ga", 0.7525, 0.7557, 0.0865], ["As", 0.1253, 0.3744, 0.0542], ["As", 0.3793, 0.1265, 0.0431], ["As", 0.1351, 0.8679, 0.0367], ["As", 0.3927, 0.6327, 0.0374], ["As", 0.6232, 0.3776, 0.0414], ["As", 0.8738, 0.1345, 0.0397], ["As", 0.6362, 0.8867, 0.0401], ["As", 0.8867, 0.6335, 0.0464], ["Ga", 0.9883, 0.2863, 0.0047], ["Ga", 0.2784, 0.991, 0.9973], ["Ga", 0.0384, 0.7039, 0.9978], ["Ga", 0.2581, 0.4829, 0.0109], ["Ga", 0.4754, 0.2631, 0.9945], ["Ga", 0.7147, 0.0548, 0.9969], ["Ga", 0.5626, 0.7365, 0.9932], ["Ga", 0.7677, 0.5063, 0.0053], ["O", 0.0354, 0.7482, 0.4827], ["Al", 0.2355, 0.8979, 0.6242], ["O", 0.8693, 0.5392, 0.6948], ["O", 0.609, 0.2096, 0.894], ["Al", 0.1154, 0.9851, 0.8378], ["O", 0.4356, 0.1407, 0.8523], ["Al", 0.2316, 0.2386, 0.5901], ["O", 0.8625, 0.8494, 0.893], ["O", 0.325, 0.1481, 0.5645], ["O", 0.0983, 0.5299, 0.4676], ["O", 0.0919, 0.1608, 0.5864], ["O", 0.6995, 0.7772, 0.801], ["Si", 0.3112, 0.4877, 0.8254], ["Si", 0.8183, 0.4063, 0.586], ["O", 0.9244, 0.3079, 0.6825], ["O", 0.8616, 0.9051, 0.6174], ["O", 0.7709, 0.0146, 0.9426], ["O", 0.4763, 0.6101, 0.4767], ["Al", 0.4403, 0.6697, 0.8795], ["Si", 0.7279, 0.9545, 0.6249], ["O", 0.1684, 0.2657, 0.7798], ["Si", 0.6442, 0.7775, 0.6823], ["Al", 0.6706, 0.268, 0.937], ["Al", 0.8478, 0.6203, 0.6477], ["Al", 0.6457, 0.2253, 0.6261], ["Al", 0.1204, 0.6577, 0.6515], ["Si", 0.4569, 0.8855, 0.9311], ["Al", 0.3966, 0.6665, 0.6535], ["O", 0.7971, 0.9305, 0.7467], ["O", 0.6739, 0.3202, 0.6688], ["O", 0.9883, 0.1021, 0.9456], ["Si", 0.9117, 0.8022, 0.8448], ["Si", 0.7353, 0.3546, 0.7923], ["Si", 0.9673, 0.5942, 0.729], ["O", 0.6218, 0.1384, 0.7199], ["O", 0.864, 0.1033, 0.8747], ["Si", 0.2732, 0.2087, 0.7518], ["Si", 0.8874, 0.1101, 0.5187], ["O", 0.047, 0.4779, 0.9059], ["O", 0.2521, 0.7018, 0.482], ["Al", 0.3876, 0.028, 0.8119], ["O", 0.1663, 0.4514, 0.8346], ["O", 0.7276, 0.0959, 0.6262], ["O", 0.1696, 0.5286, 0.625], ["O", 0.8364, 0.6253, 0.486], ["O", 0.8759, 0.1093, 0.7236], ["O", 0.3729, 0.3782, 0.4507], ["O", 0.0619, 0.9498, 0.7317], ["Si", 0.5939, 0.834, 0.8289], ["O", 0.4238, 0.8381, 0.4505], ["Al", 0.9563, 0.8086, 0.5912], ["O", 0.6512, 0.9104, 0.865], ["Al", 0.7322, 0.0393, 0.7139], ["O", 0.421, 0.5193, 0.6284], ["Al", 0.2917, 0.4488, 0.6491], ["O", 0.68, 0.4332, 0.4938], ["O", 0.9786, 0.6877, 0.6256], ["O", 0.5094, 0.4017, 0.7317], ["O", 0.3832, 0.9459, 0.5977], ["O", 0.5471, 0.2507, 0.5186], ["O", 0.7072, 0.5586, 0.8954], ["O", 0.8732, 0.4109, 0.4574], ["O", 0.6875, 0.9239, 0.6745], ["O", 0.4112, 0.2202, 0.9349], ["O", 0.6299, 0.8878, 0.5988], ["O", 0.0689, 0.648, 0.7005], ["Si", 0.4404, 0.5628, 0.5808], ["O", 0.3946, 0.8056, 0.8981], ["O", 0.2522, 0.7476, 0.6426], ["Si", 0.1122, 0.0469, 0.9291], ["Al", 0.4996, 0.8401, 0.577], ["O", 0.5526, 0.5056, 0.56], ["Al", 0.6091, 0.2909, 0.7219], ["O", 0.5938, 0.8315, 0.9429], ["O", 0.4872, 0.5902, 0.9225], ["O", 0.8198, 0.2444, 0.9397], ["O", 0.0494, 0.8369, 0.8601], ["O", 0.9555, 0.0933, 0.6496], ["Al", 0.2601, 0.2697, 0.9452], ["O", 0.7455, 0.1279, 0.5104], ["O", 0.2982, 0.3132, 0.7195], ["O", 0.0222, 0.2876, 0.8593], ["O", 0.7434, 0.3651, 0.7413], ["O", 0.3241, 0.5256, 0.5567], ["Al", 0.4746, 0.2619, 0.8165], ["O", 0.6156, 0.1754, 0.9782], ["O", 0.9082, 0.0442, 0.5602], ["Si", 0.9607, 0.1744, 0.6888], ["Si", 0.0421, 0.4608, 0.9542], ["O", 0.2275, 0.3305, 0.8984], ["Al", 0.604, 0.3792, 0.5373], ["O", 0.8898, 0.6947, 0.7519], ["O", 0.1058, 0.6126, 0.5424], ["O", 0.8426, 0.2721, 0.8059], ["O", 0.8021, 0.4961, 0.622], ["O", 0.5684, 0.0675, 0.4672], ["O", 0.6132, 0.2796, 0.797], ["O", 0.8912, 0.7826, 0.544], ["Si", 0.1131, 0.3796, 0.8757], ["O", 0.0955, 0.1653, 0.7038], ["O", 0.7286, 0.7105, 0.651], ["O", 0.6405, 0.7646, 0.4683], ["O", 0.9627, 0.0537, 0.4821], ["O", 0.7247, 0.4838, 0.8123], ["O", 0.9528, 0.2414, 0.5232], ["O", 0.6653, 0.6121, 0.9743], ["O", 0.0205, 0.4927, 0.758], ["O", 0.506, 0.7522, 0.6758], ["Si", 0.4831, 0.148, 0.8992], ["Si", 0.6166, 0.5401, 0.9313], ["Si", 0.7847, 0.7907, 0.7612], ["O", 0.3219, 0.5469, 0.6912], ["O", 0.1271, 0.5547, 0.9804], ["Si", 0.507, 0.7475, 0.4829], ["O", 0.9156, 0.4372, 0.9797], ["O", 0.3893, 0.1743, 0.7823], ["O", 0.0887, 0.9015, 0.5982], ["O", 0.8644, 0.6708, 0.845], ["Al", 0.9326, 0.1856, 0.8353], ["O", 0.2772, 0.3108, 0.6314], ["O", 0.449, 0.7023, 0.5968], ["Si", 0.1287, 0.6443, 0.4954], ["O", 0.0987, 0.3259, 0.963], ["O", 0.4051, 0.3871, 0.8334], ["Si", 0.8091, 0.4876, 0.4964], ["O", 0.1295, 0.0685, 0.8823], ["O", 0.2041, 0.9856, 0.6649], ["O", 0.8532, 0.4678, 0.5426], ["O", 0.2654, 0.0731, 0.7358], ["O", 0.5326, 0.0411, 0.5467], ["Al", 0.8034, 0.3915, 0.6918], ["O", 0.4951, 0.9145, 0.8078], ["O", 0.4859, 0.0151, 0.9157], ["O", 0.1081, 0.9088, 0.9401], ["O", 0.6981, 0.3241, 0.5809], ["O", 0.2509, 0.9715, 0.8175], ["O", 0.3361, 0.6062, 0.8486], ["Si", 0.1545, 0.0331, 0.7077], ["O", 0.3324, 0.3577, 0.9845], ["Al", 0.1341, 0.4146, 0.7797], ["O", 0.215, 0.1087, 0.9581], ["Al", 0.0107, 0.8174, 0.9144], ["Al", 0.7232, 0.6031, 0.8446], ["O", 0.6829, 0.7504, 0.7279], ["O", 0.5064, 0.168, 0.614], ["O", 0.6202, 0.4065, 0.9488], ["Al", 0.7192, 0.8957, 0.9106], ["O", 0.4884, 0.8003, 0.5267], ["O", 0.9305, 0.3248, 0.5966], ["Si", 0.4387, 0.0839, 0.5825], ["Si", 0.9, 0.7531, 0.4972], ["Al", 0.9936, 0.0349, 0.6042], ["O", 0.2823, 0.4924, 0.7755], ["O", 0.904, 0.8626, 0.8009], ["Si", 0.5984, 0.1207, 0.5113], ["Al", 0.3679, 0.4478, 0.7305], ["O", 0.9784, 0.7067, 0.9479], ["O", 0.8542, 0.8463, 0.4599], ["O", 0.3882, 0.8903, 0.9744], ["Si", 0.8637, 0.1203, 0.9221], ["O", 0.1411, 0.355, 0.5607], ["Si", 0.0221, 0.2712, 0.5646], ["Al", 0.9436, 0.991, 0.763], ["O", 0.0034, 0.0654, 0.808], ["O", 0.5675, 0.6989, 0.8485], ["Al", 0.1793, 0.5083, 0.5709]]}, "structure_after_r2scan_melt": {"lattice_angstrom": [[11.336, 0.0, 0.0], [0.0, 11.336, 0.0], [0.0, 0.0, 32.896]], "sites_fractional": [["Ga", 0.9624, 0.9756, 0.4342], ["Ga", 0.2862, 0.2704, 0.4368], ["Ga", 0.0016, 0.4566, 0.4295], ["Ga", 0.2726, 0.7444, 0.4326], ["Ga", 0.4921, 0.9552, 0.4289], ["Ga", 0.764, 0.269, 0.4339], ["Ga", 0.4746, 0.4725, 0.4202], ["Ga", 0.7737, 0.7522, 0.4235], ["As", 0.1418, 0.3607, 0.3875], ["As", 0.3808, 0.1165, 0.3932], ["As", 0.1309, 0.8788, 0.395], ["As", 0.3827, 0.6287, 0.3844], ["As", 0.6312, 0.3746, 0.3864], ["As", 0.8739, 0.1267, 0.3899], ["As", 0.6384, 0.8729, 0.3842], ["As", 0.8884, 0.6095, 0.3868], ["Ga", 0.0004, 0.2484, 0.3451], ["Ga", 0.2487, 0.0074, 0.3482], ["Ga", 0.0077, 0.753, 0.3469], ["Ga", 0.2471, 0.5, 0.3437], ["Ga", 0.4998, 0.244, 0.3454], ["Ga", 0.7514, 0.0088, 0.3435], ["Ga", 0.5078, 0.7565, 0.3427], ["Ga", 0.7516, 0.5038, 0.3439], ["As", 0.125, 0.125, 0.3015], ["As", 0.375, 0.375, 0.3015], ["As", 0.125, 0.625, 0.3015], ["As", 0.375, 0.875, 0.3015], ["As", 0.625, 0.125, 0.3015], ["As", 0.875, 0.375, 0.3015], ["As", 0.625, 0.625, 0.3015], ["As", 0.875, 0.875, 0.3015], ["Ga", 0.0, 0.0, 0.2585], ["Ga", 0.25, 0.25, 0.2585], ["Ga", 0.0, 0.5, 0.2585], ["Ga", 0.25, 0.75, 0.2585], ["Ga", 0.5, 0.0, 0.2585], ["Ga", 0.75, 0.25, 0.2585], ["Ga", 0.5, 0.5, 0.2585], ["Ga", 0.75, 0.75, 0.2585], ["As", 0.125, 0.375, 0.2154], ["As", 0.375, 0.125, 0.2154], ["As", 0.125, 0.875, 0.2154], ["As", 0.375, 0.625, 0.2154], ["As", 0.625, 0.375, 0.2154], ["As", 0.875, 0.125, 0.2154], ["As", 0.625, 0.875, 0.2154], ["As", 0.875, 0.625, 0.2154], ["Ga", 0.0, 0.25, 0.1723], ["Ga", 0.25, 0.0, 0.1723], ["Ga", 0.0, 0.75, 0.1723], ["Ga", 0.25, 0.5, 0.1723], ["Ga", 0.5, 0.25, 0.1723], ["Ga", 0.75, 0.0, 0.1723], ["Ga", 0.5, 0.75, 0.1723], ["Ga", 0.75, 0.5, 0.1723], ["As", 0.125, 0.125, 0.1292], ["As", 0.375, 0.375, 0.1292], ["As", 0.125, 0.625, 0.1292], ["As", 0.375, 0.875, 0.1292], ["As", 0.625, 0.125, 0.1292], ["As", 0.875, 0.375, 0.1292], ["As", 0.625, 0.625, 0.1292], ["As", 0.875, 0.875, 0.1292], ["Ga", 0.9986, 0.0016, 0.0865], ["Ga", 0.248, 0.2499, 0.0856], ["Ga", 0.9934, 0.5084, 0.0873], ["Ga", 0.2544, 0.7441, 0.0875], ["Ga", 0.5048, 0.9972, 0.0852], ["Ga", 0.7538, 0.2478, 0.0865], ["Ga", 0.5003, 0.4985, 0.085], ["Ga", 0.7557, 0.7466, 0.0847], ["As", 0.1249, 0.3885, 0.0493], ["As", 0.3741, 0.1195, 0.0406], ["As", 0.1263, 0.8756, 0.0454], ["As", 0.3797, 0.6279, 0.041], ["As", 0.6357, 0.3712, 0.0434], ["As", 0.8839, 0.1337, 0.0421], ["As", 0.6392, 0.8798, 0.043], ["As", 0.889, 0.6315, 0.0386], ["Ga", 0.9968, 0.2846, 0.0031], ["Ga", 0.2569, 0.9807, 0.0011], ["Ga", 0.0443, 0.7331, 0.997], ["Ga", 0.2423, 0.5022, 0.0018], ["Ga", 0.546, 0.2063, 0.0073], ["Ga", 0.7541, 0.0156, 0.9995], ["Ga", 0.5358, 0.7359, 0.0036], ["Ga", 0.7716, 0.4875, 0.0004], ["O", 0.0587, 0.702, 0.5159], ["Al", 0.3025, 0.9813, 0.6176], ["O", 0.3785, 0.4269, 0.7039], ["O", 0.4815, 0.0185, 0.8844], ["Al", 0.4221, 0.7285, 0.7057], ["O", 0.4756, 0.2531, 0.8981], ["Al", 0.5916, 0.3585, 0.5166], ["O", 0.6515, 0.8182, 0.8587], ["O", 0.3289, 0.7153, 0.5229], ["O", 0.8547, 0.4816, 0.5517], ["O", 0.6041, 0.2981, 0.7048], ["O", 0.7371, 0.6817, 0.7435], ["Si", 0.2691, 0.6792, 0.8519], ["Si", 0.9261, 0.2331, 0.6546], ["O", 0.047, 0.2658, 0.6759], ["O", 0.503, 0.4657, 0.6427], ["O", 0.0446, 0.7658, 0.9423], ["O", 0.5359, 0.8479, 0.5304], ["Al", 0.5204, 0.781, 0.8379], ["Si", 0.8296, 0.7875, 0.6265], ["O", 0.2183, 0.3779, 0.7701], ["Si", 0.785, 0.6173, 0.7004], ["Al", 0.843, 0.5227, 0.8974], ["Al", 0.1221, 0.176, 0.709], ["Al", 0.0258, 0.9827, 0.6479], ["Al", 0.3504, 0.4927, 0.6516], ["Si", 0.3691, 0.9852, 0.856], ["Al", 0.3794, 0.5706, 0.5392], ["O", 0.9094, 0.0246, 0.7582], ["O", 0.6657, 0.3195, 0.5629], ["O", 0.8035, 0.9772, 0.887], ["Si", 0.7666, 0.897, 0.8487], ["Si", 0.6932, 0.4871, 0.8264], ["Si", 0.3774, 0.7232, 0.6158], ["O", 0.6065, 0.5594, 0.7967], ["O", 0.8774, 0.16, 0.9261], ["Si", 0.3295, 0.3257, 0.7368], ["Si", 0.8569, 0.0168, 0.5221], ["O", 0.086, 0.258, 0.9599], ["O", 0.2093, 0.6173, 0.4601], ["Al", 0.118, 0.5272, 0.7969], ["O", 0.2229, 0.777, 0.8187], ["O", 0.945, 0.8616, 0.638], ["O", 0.1505, 0.0808, 0.5373], ["O", 0.8272, 0.6349, 0.4949], ["O", 0.2469, 0.4239, 0.6213], ["O", 0.4032, 0.3719, 0.4545], ["O", 0.1357, 0.2024, 0.8306], ["Si", 0.8083, 0.0862, 0.7864], ["O", 0.4098, 0.8292, 0.4589], ["Al", 0.8636, 0.4844, 0.4966], ["O", 0.701, 0.1489, 0.755], ["Al", 0.985, 0.6743, 0.7452], ["O", 0.8857, 0.3261, 0.6212], ["Al", 0.0545, 0.1047, 0.5797], ["O", 0.5111, 0.632, 0.5015], ["O", 0.2882, 0.8288, 0.6114], ["O", 0.2687, 0.2197, 0.7133], ["O", 0.38, 0.0582, 0.5794], ["O", 0.5076, 0.1904, 0.5257], ["O", 0.5734, 0.1644, 0.8263], ["O", 0.8673, 0.3822, 0.4546], ["O", 0.7754, 0.7164, 0.6645], ["O", 0.034, 0.9878, 0.9087], ["O", 0.8193, 0.2054, 0.6868], ["O", 0.3563, 0.6581, 0.6633], ["Si", 0.1824, 0.2118, 0.5263], ["O", 0.8616, 0.9552, 0.9643], ["O", 0.512, 0.6149, 0.7262], ["Si", 0.207, 0.7823, 0.7707], ["Al", 0.6093, 0.806, 0.5754], ["O", 0.6792, 0.4798, 0.4943], ["Al", 0.4944, 0.004, 0.6927], ["O", 0.2498, 0.9116, 0.9544], ["O", 0.5503, 0.7243, 0.9473], ["O", 0.7492, 0.5591, 0.9378], ["O", 0.8786, 0.8161, 0.8377], ["O", 0.6264, 0.0737, 0.6834], ["Al", 0.1411, 0.876, 0.9178], ["O", 0.7003, 0.4962, 0.6041], ["O", 0.0658, 0.019, 0.6995], ["O", 0.3533, 0.1261, 0.8421], ["O", 0.0674, 0.2017, 0.757], ["O", 0.2191, 0.5071, 0.533], ["Al", 0.5684, 0.3725, 0.9057], ["O", 0.2335, 0.2407, 0.9061], ["O", 0.5654, 0.0445, 0.4646], ["Si", 0.1204, 0.283, 0.7914], ["Si", 0.8264, 0.2899, 0.9287], ["O", 0.2174, 0.557, 0.835], ["Al", 0.7916, 0.369, 0.5858], ["O", 0.9606, 0.8165, 0.7298], ["O", 0.0246, 0.4977, 0.4858], ["O", 0.7814, 0.5824, 0.8509], ["O", 0.3724, 0.0051, 0.6637], ["O", 0.3049, 0.2672, 0.5512], ["O", 0.7828, 0.405, 0.8029], ["O", 0.3681, 0.5996, 0.5913], ["Si", 0.1867, 0.3399, 0.937], ["O", 0.9545, 0.1125, 0.6299], ["O", 0.6998, 0.5075, 0.6928], ["O", 0.655, 0.7137, 0.4588], ["O", 0.9088, 0.0574, 0.4776], ["O", 0.4388, 0.2823, 0.7643], ["O", 0.8694, 0.8759, 0.5287], ["O", 0.6882, 0.311, 0.9314], ["O", 0.983, 0.619, 0.7979], ["O", 0.6786, 0.6637, 0.5496], ["Si", 0.4881, 0.156, 0.8647], ["Si", 0.6066, 0.5938, 0.9489], ["Si", 0.0111, 0.9429, 0.74], ["O", 0.5118, 0.7645, 0.6127], ["O", 0.136, 0.6029, 0.9794], ["Si", 0.6649, 0.6275, 0.4979], ["O", 0.8716, 0.3672, 0.9711], ["O", 0.4801, 0.0373, 0.7498], ["O", 0.7285, 0.859, 0.6026], ["O", 0.1353, 0.907, 0.7646], ["Al", 0.2078, 0.1383, 0.8699], ["O", 0.1888, 0.2418, 0.4793], ["O", 0.0972, 0.2873, 0.5589], ["Si", 0.1336, 0.5912, 0.501], ["O", 0.1318, 0.4586, 0.9162], ["O", 0.5207, 0.4908, 0.9346], ["Si", 0.6153, 0.1218, 0.5002], ["O", 0.4238, 0.9046, 0.8193], ["O", 0.5085, 0.8538, 0.7098], ["O", 0.6687, 0.2477, 0.4805], ["O", 0.3357, 0.7911, 0.7484], ["O", 0.4806, 0.2631, 0.6034], ["Al", 0.5497, 0.4025, 0.5954], ["O", 0.5571, 0.7733, 0.7843], ["O", 0.6267, 0.0985, 0.9805], ["O", 0.2384, 0.9756, 0.8768], ["O", 0.4842, 0.4458, 0.5459], ["O", 0.1458, 0.6565, 0.7541], ["O", 0.1977, 0.719, 0.8936], ["Si", 0.6079, 0.6548, 0.7607], ["O", 0.2883, 0.3844, 0.969], ["Al", 0.5598, 0.443, 0.6925], ["O", 0.8709, 0.3669, 0.8864], ["Al", 0.1024, 0.6131, 0.9228], ["Al", 0.9139, 0.6705, 0.8419], ["O", 0.9203, 0.586, 0.7106], ["O", 0.9216, 0.0899, 0.5564], ["O", 0.0304, 0.3899, 0.8074], ["Al", 0.5371, 0.1665, 0.7742], ["O", 0.8696, 0.6747, 0.5966], ["O", 0.7162, 0.0554, 0.5247], ["Si", 0.4478, 0.7685, 0.5041], ["Si", 0.7767, 0.5882, 0.5771], ["Al", 0.9232, 0.7621, 0.5001], ["O", 0.4098, 0.6908, 0.8568], ["O", 0.7369, 0.982, 0.8094], ["Si", 0.4236, 0.1876, 0.5688], ["Al", 0.8885, 0.3267, 0.8289], ["O", 0.9708, 0.6065, 0.8883], ["O", 0.9045, 0.822, 0.4491], ["O", 0.629, 0.5883, 0.9992], ["Si", 0.8979, 0.0156, 0.9212], ["O", 0.1457, 0.0214, 0.6164], ["Si", 0.6882, 0.1845, 0.7037], ["Al", 0.4637, 0.8892, 0.7634], ["O", 0.8667, 0.1814, 0.8168], ["O", 0.6175, 0.4272, 0.8604], ["Al", 0.2096, 0.3913, 0.5734]]}, "structure_after_r2scan": {"lattice_angstrom": [[11.336, 0.0, 0.0], [0.0, 11.336, 0.0], [0.0, 0.0, 32.896]], "sites_fractional": [["Ga", 0.9353, 0.9792, 0.4348], ["Ga", 0.2956, 0.2756, 0.4411], ["Ga", 0.9904, 0.4624, 0.4278], ["Ga", 0.2581, 0.7521, 0.4314], ["Ga", 0.4796, 0.9585, 0.4271], ["Ga", 0.7507, 0.2673, 0.4348], ["Ga", 0.4932, 0.4813, 0.4272], ["Ga", 0.7577, 0.7505, 0.4221], ["As", 0.1449, 0.3659, 0.391], ["As", 0.3731, 0.121, 0.3925], ["As", 0.1186, 0.8838, 0.3953], ["As", 0.3802, 0.6263, 0.3879], ["As", 0.6279, 0.3732, 0.3854], ["As", 0.866, 0.1321, 0.3884], ["As", 0.6283, 0.8753, 0.3824], ["As", 0.8818, 0.6114, 0.3863], ["Ga", 0.0049, 0.2493, 0.346], ["Ga", 0.2434, 0.0011, 0.3475], ["Ga", 0.005, 0.7517, 0.347], ["Ga", 0.25, 0.5012, 0.345], ["Ga", 0.4967, 0.2437, 0.3455], ["Ga", 0.7507, 0.0066, 0.3428], ["Ga", 0.5025, 0.7482, 0.3429], ["Ga", 0.7504, 0.5002, 0.3429], ["As", 0.125, 0.125, 0.3015], ["As", 0.375, 0.375, 0.3015], ["As", 0.125, 0.625, 0.3015], ["As", 0.375, 0.875, 0.3015], ["As", 0.625, 0.125, 0.3015], ["As", 0.875, 0.375, 0.3015], ["As", 0.625, 0.625, 0.3015], ["As", 0.875, 0.875, 0.3015], ["Ga", 0.0, 0.0, 0.2585], ["Ga", 0.25, 0.25, 0.2585], ["Ga", 0.0, 0.5, 0.2585], ["Ga", 0.25, 0.75, 0.2585], ["Ga", 0.5, 0.0, 0.2585], ["Ga", 0.75, 0.25, 0.2585], ["Ga", 0.5, 0.5, 0.2585], ["Ga", 0.75, 0.75, 0.2585], ["As", 0.125, 0.375, 0.2154], ["As", 0.375, 0.125, 0.2154], ["As", 0.125, 0.875, 0.2154], ["As", 0.375, 0.625, 0.2154], ["As", 0.625, 0.375, 0.2154], ["As", 0.875, 0.125, 0.2154], ["As", 0.625, 0.875, 0.2154], ["As", 0.875, 0.625, 0.2154], ["Ga", 0.0, 0.25, 0.1723], ["Ga", 0.25, 0.0, 0.1723], ["Ga", 0.0, 0.75, 0.1723], ["Ga", 0.25, 0.5, 0.1723], ["Ga", 0.5, 0.25, 0.1723], ["Ga", 0.75, 0.0, 0.1723], ["Ga", 0.5, 0.75, 0.1723], ["Ga", 0.75, 0.5, 0.1723], ["As", 0.125, 0.125, 0.1292], ["As", 0.375, 0.375, 0.1292], ["As", 0.125, 0.625, 0.1292], ["As", 0.375, 0.875, 0.1292], ["As", 0.625, 0.125, 0.1292], ["As", 0.875, 0.375, 0.1292], ["As", 0.625, 0.625, 0.1292], ["As", 0.875, 0.875, 0.1292], ["Ga", 0.996, 0.005, 0.0863], ["Ga", 0.2452, 0.2527, 0.0852], ["Ga", 0.9979, 0.5045, 0.0872], ["Ga", 0.2534, 0.7461, 0.0862], ["Ga", 0.4978, 0.9998, 0.0853], ["Ga", 0.7541, 0.2466, 0.0869], ["Ga", 0.499, 0.5, 0.0842], ["Ga", 0.7541, 0.7465, 0.0849], ["As", 0.1211, 0.3848, 0.0456], ["As", 0.3683, 0.1248, 0.0391], ["As", 0.1243, 0.8758, 0.0462], ["As", 0.3721, 0.6238, 0.0403], ["As", 0.6323, 0.3707, 0.0437], ["As", 0.8792, 0.1325, 0.0418], ["As", 0.6345, 0.8818, 0.0443], ["As", 0.8867, 0.6285, 0.0397], ["Ga", 0.9843, 0.2819, 0.0002], ["Ga", 0.2437, 0.9891, 1.0], ["Ga", 0.0376, 0.74, 0.9985], ["Ga", 0.2351, 0.5054, 0.9971], ["Ga", 0.541, 0.2125, 0.007], ["Ga", 0.7423, 0.0182, 0.9995], ["Ga", 0.5271, 0.7393, 0.0061], ["Ga", 0.7645, 0.4922, 0.0001], ["O", 0.0349, 0.7122, 0.5152], ["Al", 0.2722, 0.987, 0.6169], ["O", 0.3474, 0.4368, 0.7009], ["O", 0.4647, 0.0461, 0.8769], ["Al", 0.3896, 0.736, 0.7074], ["O", 0.451, 0.2741, 0.8923], ["Al", 0.5407, 0.3657, 0.5073], ["O", 0.6185, 0.8319, 0.8583], ["O", 0.3119, 0.7366, 0.5269], ["O", 0.8262, 0.4756, 0.547], ["O", 0.5637, 0.2858, 0.7104], ["O", 0.7002, 0.6862, 0.742], ["Si", 0.2397, 0.6945, 0.8513], ["Si", 0.8854, 0.2149, 0.6464], ["O", 0.013, 0.2519, 0.6623], ["O", 0.477, 0.4571, 0.6404], ["O", 0.0218, 0.7788, 0.945], ["O", 0.5239, 0.8555, 0.5297], ["Al", 0.4889, 0.7972, 0.8356], ["Si", 0.8087, 0.7718, 0.6278], ["O", 0.1732, 0.4018, 0.7672], ["Si", 0.7479, 0.6094, 0.7021], ["Al", 0.8272, 0.5359, 0.8973], ["Al", 0.0758, 0.1925, 0.7048], ["Al", 0.9955, 0.9708, 0.6505], ["Al", 0.3269, 0.5037, 0.6455], ["Si", 0.3462, 0.0109, 0.8517], ["Al", 0.3579, 0.5868, 0.5401], ["O", 0.8862, 0.0346, 0.7637], ["O", 0.6295, 0.3258, 0.5514], ["O", 0.773, 0.9902, 0.8863], ["Si", 0.7338, 0.9095, 0.8483], ["Si", 0.6653, 0.5073, 0.8283], ["Si", 0.3598, 0.7319, 0.6169], ["O", 0.5765, 0.584, 0.8009], ["O", 0.8613, 0.169, 0.9243], ["Si", 0.2867, 0.3452, 0.7347], ["Si", 0.8205, 0.0226, 0.5212], ["O", 0.0779, 0.259, 0.9578], ["O", 0.1927, 0.6317, 0.4601], ["Al", 0.089, 0.5331, 0.7981], ["O", 0.1895, 0.7899, 0.8185], ["O", 0.9252, 0.8402, 0.642], ["O", 0.1212, 0.0953, 0.5411], ["O", 0.8038, 0.6385, 0.493], ["O", 0.2147, 0.4332, 0.62], ["O", 0.4229, 0.3748, 0.4631], ["O", 0.1106, 0.1936, 0.8147], ["Si", 0.7785, 0.0996, 0.7875], ["O", 0.3872, 0.8414, 0.459], ["Al", 0.8537, 0.4901, 0.4941], ["O", 0.6821, 0.1542, 0.7529], ["Al", 0.9526, 0.6798, 0.746], ["O", 0.8424, 0.2977, 0.6107], ["Al", 0.0171, 0.0809, 0.5803], ["O", 0.4834, 0.6452, 0.5001], ["O", 0.2669, 0.8339, 0.6121], ["O", 0.2193, 0.2379, 0.7133], ["O", 0.3476, 0.06, 0.5774], ["O", 0.4716, 0.1873, 0.5221], ["O", 0.5458, 0.2024, 0.8178], ["O", 0.8555, 0.384, 0.4541], ["O", 0.743, 0.7013, 0.6642], ["O", 0.0053, 0.9902, 0.9043], ["O", 0.7882, 0.211, 0.6827], ["O", 0.3366, 0.6665, 0.6633], ["Si", 0.1563, 0.2233, 0.5263], ["O", 0.8429, 0.9626, 0.962], ["O", 0.4737, 0.6253, 0.73], ["Si", 0.1741, 0.7949, 0.7703], ["Al", 0.595, 0.8092, 0.5744], ["O", 0.6386, 0.4869, 0.4863], ["Al", 0.4606, 0.0172, 0.6905], ["O", 0.225, 0.9382, 0.9509], ["O", 0.5444, 0.7313, 0.9498], ["O", 0.7379, 0.5621, 0.9398], ["O", 0.8446, 0.8284, 0.8349], ["O", 0.5992, 0.0753, 0.68], ["Al", 0.1157, 0.8871, 0.9173], ["O", 0.6764, 0.4833, 0.6003], ["O", 0.0248, 0.027, 0.7008], ["O", 0.3303, 0.1512, 0.8352], ["O", 0.0025, 0.2458, 0.7471], ["O", 0.2023, 0.5281, 0.5326], ["Al", 0.5477, 0.3816, 0.907], ["O", 0.187, 0.2768, 0.8916], ["O", 0.5533, 0.0337, 0.4662], ["Si", 0.0737, 0.2958, 0.7846], ["Si", 0.8041, 0.2966, 0.928], ["O", 0.1891, 0.5699, 0.8354], ["Al", 0.7576, 0.3573, 0.5755], ["O", 0.9236, 0.8239, 0.7316], ["O", 0.0124, 0.5081, 0.4833], ["O", 0.758, 0.5974, 0.853], ["O", 0.337, 0.0283, 0.6619], ["O", 0.2778, 0.2726, 0.5521], ["O", 0.7513, 0.4232, 0.8034], ["O", 0.3456, 0.6062, 0.5936], ["Si", 0.1538, 0.3549, 0.9309], ["O", 0.9099, 0.0828, 0.6271], ["O", 0.6589, 0.5007, 0.6968], ["O", 0.6335, 0.715, 0.4552], ["O", 0.8588, 0.0602, 0.4748], ["O", 0.3907, 0.3056, 0.7641], ["O", 0.84, 0.8824, 0.5273], ["O", 0.6654, 0.3082, 0.9309], ["O", 0.9547, 0.6262, 0.7984], ["O", 0.6563, 0.6605, 0.5476], ["Si", 0.4653, 0.1828, 0.8568], ["Si", 0.5972, 0.5991, 0.9519], ["Si", 0.9787, 0.9496, 0.7419], ["O", 0.4932, 0.7733, 0.611], ["O", 0.1364, 0.6218, 0.9774], ["Si", 0.6368, 0.6309, 0.4952], ["O", 0.8554, 0.3643, 0.9705], ["O", 0.4497, 0.0603, 0.7464], ["O", 0.7171, 0.8496, 0.6019], ["O", 0.1034, 0.9181, 0.764], ["Al", 0.1827, 0.162, 0.8591], ["O", 0.1879, 0.2332, 0.4787], ["O", 0.0717, 0.3233, 0.5471], ["Si", 0.115, 0.6042, 0.5001], ["O", 0.0818, 0.4751, 0.9195], ["O", 0.5096, 0.4974, 0.9386], ["Si", 0.5883, 0.1249, 0.5], ["O", 0.3923, 0.9216, 0.8167], ["O", 0.4705, 0.8677, 0.7078], ["O", 0.6394, 0.2465, 0.4772], ["O", 0.3018, 0.8071, 0.7476], ["O", 0.4618, 0.2612, 0.5998], ["Al", 0.525, 0.4019, 0.5913], ["O", 0.5253, 0.7927, 0.7821], ["O", 0.6188, 0.1036, 0.9809], ["O", 0.2159, 0.002, 0.8712], ["O", 0.4508, 0.4551, 0.5448], ["O", 0.1147, 0.6712, 0.753], ["O", 0.1728, 0.7357, 0.8937], ["Si", 0.5727, 0.6687, 0.7617], ["O", 0.2682, 0.3977, 0.9582], ["Al", 0.522, 0.4316, 0.692], ["O", 0.8461, 0.3792, 0.8863], ["Al", 0.0769, 0.6328, 0.9231], ["Al", 0.8856, 0.6866, 0.8413], ["O", 0.8835, 0.5814, 0.7141], ["O", 0.8937, 0.1024, 0.5515], ["O", 0.9982, 0.3966, 0.811], ["Al", 0.5048, 0.2012, 0.7661], ["O", 0.8459, 0.6614, 0.596], ["O", 0.683, 0.0638, 0.5292], ["Si", 0.427, 0.7841, 0.5042], ["Si", 0.7518, 0.5791, 0.5745], ["Al", 0.8983, 0.7676, 0.5], ["O", 0.3803, 0.7075, 0.8549], ["O", 0.7034, 0.9988, 0.8105], ["Si", 0.3939, 0.1874, 0.5665], ["Al", 0.8552, 0.3417, 0.8291], ["O", 0.9465, 0.6306, 0.8878], ["O", 0.8865, 0.8251, 0.4485], ["O", 0.6239, 0.5949, 0.0018], ["Si", 0.8741, 0.0235, 0.9189], ["O", 0.112, 0.0098, 0.6169], ["Si", 0.663, 0.1814, 0.7027], ["Al", 0.4317, 0.9096, 0.7612], ["O", 0.8324, 0.1964, 0.8176], ["O", 0.5961, 0.4451, 0.8632], ["Al", 0.1842, 0.4055, 0.5707]]}, "definitions": "The barrier for holes is the channel's valence edge less the insulator's, and that for electrons is the insulator's conduction edge less the channel's. By our own rule, the glass's valence edge passes over one filled level for every 20 anions, which in oxides usually puts it 0.2 to 0.7 eV under the highest, and with nitrogen can put it further. Its conduction edge passes over up to as many empty levels that are spread over fewer than ten atoms.", "run_times": ["r²SCAN and HSE06 on the channel's crystal in our DFT code (8 atoms): 46 s on 16 vCPUs (Intel Xeon).", "melt, quench and vibrations of the glass with PET-MAD, 6 runs (121 atoms): 1,973 to 2,787 s each on 4 vCPUs (AMD EPYC).", "r²SCAN relaxation of the glass in our DFT code, 6 runs (121 atoms): 88 to 274 s each on 16 vCPUs (AMD EPYC).", "levels of the glass in our DFT code, once with HSE06 and twice with dielectric-dependent PBE0, 6 runs (121 atoms): 221 to 248 s each on 16 vCPUs (AMD EPYC).", "melt and quench of the insulator on the channel with PET-MAD, 4 runs (254 atoms): 781 to 1,209 s each on 16 vCPUs (AMD EPYC, Intel Xeon).", "r²SCAN dynamics of the stack in our DFT code, 156 runs (254 atoms): 818 to 4,839 s each on 16 vCPUs (AMD EPYC, Intel Xeon).", "r²SCAN relaxation of the stack in our DFT code, 8 runs (254 atoms): 208 to 710 s each on 16 vCPUs (AMD EPYC, Intel Xeon)."]}